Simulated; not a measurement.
{"formula": "Sc6SnGe2Te3", "space_group": "C2/m", "property": "relaxed structure and formation energy", "method": {"name": "r²SCAN", "program": "dft", "known_error": "On compounds other than oxides and halides in our tests, it missed measured formation enthalpies by 0.06 eV per atom and volumes by 1.6% on average. Its competing phases and elements may have used any of our builds. Put on one zero, their energies agreed within 0.13 meV per atom in nine of ten, but about one magnetic run in fifty ended in another state."}, "notes": ["A learned potential took the relaxation's first steps, and DFT finished it. No distortion of lower symmetry was looked for, except any that an order of spins or orbitals brings, so the crystal may be unstable against one.", "The values with spin–orbit coupling rest on a further run, with no atom moved. All the others leave it out.", "The hull is built from a list of measured and predicted phases of these elements, in the same method. Most of those were relaxed by a learned potential and then loosely by DFT, which in a few left the potential's cell as it was.", "In our tests the cohesive energies of 22 transition metals missed by 0.4 eV per atom on average, and a compound carries its elements' errors in proportion.", "The states at the Fermi level are averaged over about 0.1 eV.", "A label such as Sc1 counts that element's sites, in the structure's order.", "Our list of phases has no other structure of this formula, so none was compared."], "structure": {"cell": {"a": 17.906, "b": 4.05, "c": 8.257, "beta": 104.11}, "sites": [["Sc", "4i", 0.1664, 0, 0.1099], ["Sc", "4i", 0.1753, 0, 0.5658], ["Sc", "4i", 0.49, 0, 0.7507], ["Sn", "2a", 0, 0, 0], ["Ge", "4i", 0.3322, 0, 0.6637], ["Te", "2c", 0, 0, 0.5], ["Te", "4i", 0.3353, 0, 0.167]], "relaxed_in": "r²SCAN", "before_relaxation": {"source": "a calculated one from the Alexandria database", "space_group": "C2/m", "cell": {"a": 17.897, "b": 4.049, "c": 8.262, "beta": 103.93}, "sites": [["Sc", "4i", 0.1675, 0, 0.1099], ["Sc", "4i", 0.1749, 0, 0.5666], ["Sc", "4i", 0.4898, 0, 0.7485], ["Sn", "2a", 0, 0, 0], ["Ge", "4i", 0.3321, 0, 0.6637], ["Te", "2c", 0, 0, 0.5], ["Te", "4i", 0.3362, 0, 0.1667]]}}, "values": {"formation_energy_eV_per_atom": -1.12, "energy_above_hull_meV_per_atom": 33, "cohesive_energy_eV_per_atom": 4.62, "band_gap_eV": 0.0, "states_at_fermi_level_per_eV_per_atom": 0.16, "unenhanced_sommerfeld_coefficient_mJ_per_K2_per_mol_of_atoms": 0.39, "density_g_per_cm3": 5.24, "volume_Å3_per_atom": 24.2, "magnetic_order": "none", "formation_energy_with_spin_orbit_eV_per_atom": -1.117, "band_gap_with_spin_orbit_eV": 0.0, "states_at_fermi_level_with_spin_orbit_per_eV_per_atom": 0.16, "dimensions_of_bonding": 3, "is_polar": false, "nearest_neighbours_Å": {"Sc–Ge": 2.73, "Sc–Sn": 2.86, "Sc–Te": 2.93}, "neighbours": {"Sc1": "2 Ge at 2.75 Å, 1 Sn at 2.90 Å and 3 Te (1 at 2.95 and 2 at 3.05 Å)", "Sc2": "3 Ge (1 at 2.73 and 2 at 2.75 Å) and 3 Te (2 at 3.04 and 1 at 3.05 Å)", "Sc3": "1 Ge at 2.74 Å, 2 Sn at 2.86 Å and 3 Te (2 at 2.93 and 1 at 3.03 Å)", "Sn": "6 Sc (4 at 2.86 and 2 at 2.90 Å) [octahedron, angles 84 to 96°]", "Ge": "6 Sc (1 at 2.73, 1 at 2.74 and 4 at 2.75 Å) [octahedron, angles 85 to 95°]", "Te1": "6 Sc (4 at 2.93 and 2 at 3.05 Å) [TeSc₆ octahedron, angles 84 to 96°]", "Te2": "6 Sc at 2.95 to 3.05 Å [TeSc₆ octahedron, angles 83 to 96°]"}, "shortest_distances_of_other_pairs_Å": {"Sc–Sc": 3.72}, "lowest_mixture_of_other_formulas": [{"formula": "Sc2GeTe", "space_group": "P6_3/mmc", "share_of_atoms": 0.667, "formation_energy_eV_per_atom": -1.204, "structure_is_by_analogy": true}, {"formula": "Sc6Sn5", "space_group": "Ibam", "share_of_atoms": 0.183, "formation_energy_eV_per_atom": -0.729, "structure_is_from": "the Materials Project"}, {"formula": "Sc5Te6", "space_group": "P-3m1", "share_of_atoms": 0.092, "formation_energy_eV_per_atom": -1.433, "structure_is_by_analogy": true}, {"formula": "Sc3Te4", "space_group": "Pbam", "share_of_atoms": 0.058, "formation_energy_eV_per_atom": -1.451, "structure_is_by_analogy": true}], "energy_above_that_mixture_meV_per_atom": 33}, "notes_on_the_results": {"notes": ["Through its 3 Te, each Sc shares edges with 3 Sc, and corners with 9 Sc (Sc–Te–Sc 83 to 180°). That count leaves out Sn and Ge.", "The formation energy is relative to hcp Sc (ferromagnetic in r²SCAN, unlike the real metal; the moments lower that metal by about 40 meV per Sc atom), grey Sn, diamond Ge and trigonal Te.", "No lower state came from starting with parallel spins."]}, "run_times": {"relaxation_and_ground_state": ["The learned potential PET-MAD, first guess at the structure, which DFT may not use (12 atoms): 20 s on 4 vCPUs (AMD EPYC).", "r²SCAN single point, 2 runs (12 atoms): 16 s (135 k-points, light settings) and 28 s (36 k-points, spin-polarised) on 4 vCPUs (AMD EPYC).", "r²SCAN single point, 3 runs (12 atoms): from 11 s (135 k-points, spin-polarised, light settings) to 14 s (288 k-points) on 16 vCPUs (AMD EPYC), summing to 37 s.", "r²SCAN relaxation (12 atoms, 135 k-points, 5 steps): 16 s on 16 vCPUs (AMD EPYC).", "r²SCAN single point with band energies (12 atoms, 160 k-points, bands at 225 k-points): 21 s on 16 vCPUs (AMD EPYC).", "r²SCAN single point with density of states (12 atoms, 80 k-points, 640-point k-mesh for the density of states): 19 s on 16 vCPUs (AMD EPYC).", "r²SCAN+SOC single point with density of states (12 atoms, 80 k-points, 640-point k-mesh for the density of states): 57 s on 16 vCPUs (AMD EPYC).", "Together these used 44 vCPU-minutes."]}}